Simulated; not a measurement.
{"material": "amorphous SiO₂/largely crystalline HfO₂ with an oxide layer of 50% Sr and 50% Ta", "family": "dipole layers between amorphous silica and largely crystalline hafnia", "design": {"dopant": "Ta", "codopant": "Sr", "share": 50}, "added_cations_1e14_per_cm2": {"Sr": 3.63, "Ta": 3.63}, "method": "Learned potentials made this structure. NEP89 quenched the two films, and PET-MAD relaxed them, and then, with every mass set to 25 u, melted the middle of the stack at 5000 K, held it at 3200 K for 4.5 ps, cooled it to 1400 K in 9 ps and then to 100 K, and relaxed it. r²SCAN at 500 eV (PAW, Γ point, dipole correction) then relaxed it for up to 12 steps, towards 0.12 eV/Å. Atoms tagged 0 stayed where the potentials put them, and those tagged 2 moved as one body. The undoped stacks' and crystalline oxides' values were calculated beforehand in the DFT code, with the same PAW files. A threshold shift is the vacuum step of a blank, which is the same stack with a layer of HfO₂, less this stack's.", "check_against_measurements": "This method missed its check: for six elements, differences between mean shifts were 0.32 V off, where 0.25 was allowed and predicting no change gives 0.44. That supports a large change's direction, and not its size. The other quantities are unchecked. Measured with Sr alone, in other stacks: the most negative of five caps of unknown dose (Kirsch et al., Applied Physics Letters, 2008), whose shifts were 0.25 to 0.6 V in size (Sivasubramani et al., VLSI Symposium 2007).", "limits": "There is no silicon channel, gate metal or fixed charge, and the layer was put at the interface by hand. The potentials have no explicit long-range electrostatics. PET-MAD's energies favour large dipoles more than r²SCAN's do, so it probably exaggerates differences between layers. The slab's free faces can set its gap. The melt's height is fixed by an assumed volume for each oxide, which the added thickness mostly repeats.", "note": "This is one small glass. Its step scatters from glass to glass by 0.6 to 1.2 V, depending on the layer, so only the mean of many is a prediction. A state's shares are as the DFT code divides it among the atoms, and another division would give other shares.", "zero_of_the_shifts": "The blank only adds HfO₂ to HfO₂, which should shift nothing, yet its vacuum step lies 0.26 ± 0.05 V from that of the stack with no layer, for an unknown cause. So the zero of these shifts is unsure by about that much, and those from the blank were mostly more negative than the measured ones.", "threshold_shift_of_all_cells_V": {"mean": -0.627, "standard_error": 0.074, "cells": 128, "mean_from_the_stack_with_no_layer": -0.362}, "r2SCAN": {"vacuum_step_hafnia_less_silica_eV": -1.535, "slab_gap_eV": 3.72, "highest_filled_state_shares": {"Si": 0.04, "O": 0.95, "Hf": 0.0, "Sr": 0.01, "Ta": 0.0}, "lowest_empty_state_shares": {"Si": 0.0, "O": 0.4, "Hf": 0.28, "Sr": 0.01, "Ta": 0.31}, "threshold_shift_V": -0.249, "largest_force_left_eV_per_angstrom": 0.106, "dopants": {"Sr": {"effective_coordination_number": 5.61, "oxygen_bond_angstrom": 2.551, "share_of_its_oxygens_on_Si": 0.3, "share_of_its_oxygens_on_Hf": 0.5}, "Ta": {"effective_coordination_number": 4.63, "oxygen_bond_angstrom": 1.918, "share_of_its_oxygens_on_Si": 0.12, "share_of_its_oxygens_on_Hf": 0.53}}, "Si_O_Si_bridges": 46, "oxygens_on_one_Si": 4, "O_O_bonds": 0}, "structure_from_the_learned_potentials": {"cell_angstrom": [10.5, 10.5, 30.0], "elements": "Si Si Si O O Si O Si O O O O O Si O Si O Si O O O Si O O Si O O O O O Si Si Si O Si Si O Si O O O O Si O Si O O O O O Si Si O O O Si Si O O O Si O O Si O O O O O O O O O O Hf O Hf Hf Hf O O Hf O O O O O O Hf Hf O Hf Hf O O Hf Hf O O Hf Hf Hf O O O Hf O Hf O Hf Hf O O O O O Hf O O Hf O O O O O O O O O O Hf O O O O O Hf O O Hf O O O Hf O Sr Ta Ta O Sr Sr O O O O O O O Sr Ta O O O Ta O O", "tags": "0111111110000101010111011111001000110011111001111100000000010000100101112111222211211221122121221212212121112212111211221111212112112221212222211111111111111111111111", "positions_angstrom": [[6.223, 4.49, 6.777], [6.194, 4.371, 9.848], [8.411, 2.547, 10.651], [4.263, 2.946, 12.514], [9.162, 7.556, 13.396], [1.337, 5.64, 11.012], [0.906, 5.042, 9.573], [10.175, 6.291, 13.588], [0.727, 6.974, 14.64], [4.187, 0.811, 6.127], [7.568, 8.087, 6.228], [6.368, 3.982, 8.305], [7.666, 4.291, 6.029], [4.909, 7.282, 12.721], [9.73, 7.758, 7.71], [4.617, 1.383, 12.28], [4.166, 2.169, 8.321], [7.467, 0.535, 12.313], [9.373, 4.705, 7.964], [8.541, 1.727, 12.047], [3.643, 0.396, 13.127], [2.696, 9.555, 12.888], [4.89, 8.663, 6.582], [10.252, 8.772, 11.365], [8.85, 8.495, 12.123], [6.893, 5.782, 10.096], [7.857, 7.872, 11.06], [7.0, 10.406, 10.908], [3.679, 10.112, 8.42], [10.27, 10.38, 7.437], [7.508, 0.18, 9.403], [9.988, 9.17, 8.451], [6.169, 7.696, 7.037], [6.127, 0.39, 8.602], [6.578, 7.349, 10.213], [3.998, 4.41, 11.837], [9.416, 6.224, 5.68], [9.2, 7.764, 6.175], [9.688, 3.448, 10.35], [2.416, 4.63, 11.635], [3.564, 8.189, 13.01], [0.185, 5.798, 12.149], [1.208, 8.647, 10.625], [8.571, 9.499, 9.128], [10.389, 3.931, 8.976], [5.296, 7.66, 11.139], [8.354, 1.552, 9.369], [6.998, 3.306, 10.764], [1.83, 7.159, 10.726], [8.331, 9.824, 12.989], [9.216, 4.729, 6.334], [3.746, 9.859, 6.8], [6.428, 7.874, 8.661], [5.076, 3.48, 6.172], [2.205, 9.547, 6.26], [0.645, 10.102, 6.104], [0.906, 2.618, 6.434], [0.977, 9.071, 9.071], [0.717, 1.18, 5.632], [4.667, 4.382, 10.348], [3.995, 2.358, 6.701], [5.842, 6.102, 6.739], [2.51, 2.918, 6.309], [4.596, 0.791, 9.083], [4.509, 1.016, 10.685], [0.59, 2.769, 8.055], [10.373, 3.712, 5.758], [2.183, 9.69, 11.346], [10.183, 8.895, 5.409], [5.984, 7.509, 13.851], [6.096, 1.074, 12.968], [4.562, 5.659, 12.675], [9.768, 4.629, 22.769], [6.436, 0.856, 18.999], [7.841, 4.79, 18.863], [9.337, 5.147, 14.286], [1.019, 0.494, 23.062], [6.268, 8.403, 24.159], [2.764, 3.156, 24.161], [6.268, 9.877, 22.77], [6.159, 6.049, 18.91], [9.924, 2.122, 20.475], [6.268, 1.904, 22.576], [9.68, 0.664, 18.996], [6.421, 8.774, 18.879], [4.516, 1.86, 24.534], [1.018, 1.865, 24.534], [4.418, 3.227, 20.693], [6.338, 2.219, 20.48], [9.768, 3.158, 24.161], [2.769, 9.879, 22.776], [9.703, 7.261, 20.392], [6.265, 3.155, 24.161], [7.942, 6.017, 20.794], [1.018, 7.113, 24.535], [9.771, 8.407, 24.163], [4.759, 10.098, 18.978], [2.768, 1.907, 22.576], [0.659, 0.486, 16.884], [4.518, 0.493, 23.061], [4.516, 5.741, 23.054], [8.007, 9.921, 19.424], [6.271, 7.153, 22.572], [4.837, 10.348, 17.087], [8.014, 1.86, 24.532], [0.815, 9.805, 18.686], [8.043, 0.788, 20.978], [2.749, 1.92, 20.383], [8.019, 7.11, 24.528], [1.017, 5.746, 23.058], [6.255, 7.381, 20.429], [1.014, 4.307, 24.588], [6.142, 3.522, 18.914], [1.151, 8.441, 20.174], [2.81, 3.376, 18.644], [4.516, 4.301, 24.582], [1.064, 4.688, 19.238], [9.51, 8.648, 18.838], [9.774, 1.909, 22.578], [2.769, 8.405, 24.161], [10.004, 2.878, 15.64], [8.237, 3.178, 17.464], [7.937, 5.618, 16.862], [4.543, 0.749, 20.829], [8.016, 4.302, 24.584], [8.008, 8.523, 20.864], [9.77, 9.879, 22.774], [8.207, 3.282, 20.339], [0.963, 6.01, 20.938], [6.267, 4.626, 22.769], [2.744, 7.294, 20.544], [3.472, 2.368, 15.868], [4.519, 7.108, 24.528], [2.767, 7.156, 22.574], [9.779, 7.159, 22.575], [2.698, 0.27, 18.921], [8.017, 5.741, 23.057], [1.014, 0.735, 20.885], [2.765, 4.629, 22.773], [8.018, 0.491, 23.061], [4.52, 9.55, 24.586], [8.017, 9.551, 24.587], [1.02, 9.555, 24.591], [4.506, 4.699, 19.301], [1.16, 3.295, 20.759], [9.971, 9.382, 15.197], [1.869, 6.815, 16.178], [9.718, 1.774, 17.129], [4.579, 6.008, 20.965], [6.092, 1.9, 16.626], [2.889, 0.021, 15.869], [2.796, 5.956, 19.093], [9.762, 5.694, 19.045], [8.408, 0.574, 16.575], [1.554, 9.642, 13.998], [0.005, 2.972, 18.599], [1.123, 8.341, 17.168], [3.482, 7.61, 16.191], [5.754, 6.752, 16.081], [8.482, 4.204, 15.708], [4.588, 4.707, 17.15], [2.775, 5.22, 15.193], [1.355, 5.167, 17.186], [2.999, 3.977, 16.559], [4.318, 8.448, 20.172], [6.979, 3.566, 15.008]]}, "structure_after_r2SCAN": {"cell_angstrom": [10.5, 10.5, 30.0], "elements": "Si Si Si O O Si O Si O O O O O Si O Si O Si O O O Si O O Si O O O O O Si Si Si O Si Si O Si O O O O Si O Si O O O O O Si Si O O O Si Si O O O Si O O Si O O O O O O O O O O Hf O Hf Hf Hf O O Hf O O O O O O Hf Hf O Hf Hf O O Hf Hf O O Hf Hf Hf O O O Hf O Hf O Hf Hf O O O O O Hf O O Hf O O O O O O O O O O Hf O O O O O Hf O O Hf O O O Hf O Sr Ta Ta O Sr Sr O O O O O O O Sr Ta O O O Ta O O", "tags": "0111111110000101010111011111001000110011111001111100000000010000100101112111222211211221122121221212212121112212111211221111212112112221212222211111111111111111111111", "positions_angstrom": [[6.223, 4.49, 6.777], [6.239, 4.351, 9.854], [8.438, 2.513, 10.649], [4.326, 2.91, 12.523], [9.222, 7.4, 13.354], [1.409, 5.587, 10.95], [0.985, 4.984, 9.519], [10.202, 6.088, 13.472], [0.832, 6.669, 14.503], [4.187, 0.811, 6.127], [7.568, 8.087, 6.228], [6.368, 3.982, 8.305], [7.666, 4.291, 6.029], [5.04, 7.221, 12.752], [9.73, 7.758, 7.71], [4.673, 1.346, 12.281], [4.166, 2.169, 8.321], [7.52, 0.457, 12.303], [9.373, 4.705, 7.964], [8.585, 1.656, 12.022], [3.688, 0.342, 13.089], [2.797, 9.478, 12.813], [4.89, 8.663, 6.582], [10.333, 8.717, 11.395], [8.916, 8.403, 12.109], [6.973, 5.75, 10.063], [7.955, 7.82, 11.002], [7.019, 10.366, 10.897], [3.679, 10.112, 8.42], [10.27, 10.38, 7.437], [7.508, 0.176, 9.394], [9.988, 9.17, 8.451], [6.169, 7.696, 7.037], [6.127, 0.39, 8.602], [6.646, 7.311, 10.192], [4.066, 4.386, 11.867], [9.416, 6.224, 5.68], [9.2, 7.764, 6.175], [9.7, 3.439, 10.349], [2.488, 4.625, 11.639], [3.712, 8.159, 13.013], [0.179, 5.693, 12.002], [1.256, 8.598, 10.598], [8.571, 9.499, 9.128], [10.389, 3.931, 8.976], [5.399, 7.596, 11.166], [8.363, 1.541, 9.356], [7.028, 3.276, 10.771], [1.881, 7.11, 10.676], [8.377, 9.724, 12.963], [9.216, 4.729, 6.334], [3.746, 9.859, 6.8], [6.428, 7.874, 8.661], [5.076, 3.48, 6.172], [2.205, 9.547, 6.26], [0.645, 10.102, 6.104], [0.906, 2.618, 6.434], [0.977, 9.071, 9.071], [0.717, 1.18, 5.632], [4.723, 4.384, 10.375], [3.995, 2.358, 6.701], [5.842, 6.102, 6.739], [2.51, 2.918, 6.309], [4.596, 0.791, 9.083], [4.544, 1.016, 10.682], [0.59, 2.769, 8.055], [10.373, 3.712, 5.758], [2.289, 9.611, 11.279], [10.183, 8.895, 5.409], [6.132, 7.448, 13.866], [6.144, 0.986, 12.971], [4.65, 5.612, 12.722], [10.004, 4.136, 22.591], [6.658, 0.378, 18.812], [8.055, 4.328, 18.674], [9.395, 4.898, 14.139], [1.255, 0.002, 22.884], [6.504, 7.91, 23.981], [3.0, 2.663, 23.983], [6.504, 9.384, 22.592], [6.378, 5.588, 18.743], [10.146, 1.662, 20.305], [6.503, 1.411, 22.398], [9.874, 0.227, 18.819], [6.678, 8.274, 18.697], [4.752, 1.367, 24.356], [1.254, 1.372, 24.356], [4.638, 2.749, 20.502], [6.56, 1.742, 20.297], [10.004, 2.665, 23.983], [3.005, 9.386, 22.598], [9.948, 6.791, 20.217], [6.501, 2.662, 23.983], [8.167, 5.533, 20.618], [1.254, 6.62, 24.357], [10.007, 7.914, 23.985], [5.004, 9.607, 18.807], [3.004, 1.414, 22.398], [0.914, 0.098, 16.773], [4.754, -0.0, 22.883], [4.751, 5.248, 22.876], [8.242, 9.447, 19.267], [6.507, 6.66, 22.394], [5.128, 9.72, 16.897], [8.25, 1.367, 24.354], [1.046, 9.386, 18.562], [8.261, 0.307, 20.81], [2.993, 1.453, 20.202], [8.255, 6.617, 24.35], [1.253, 5.253, 22.88], [6.495, 6.892, 20.269], [1.25, 3.814, 24.41], [6.36, 3.052, 18.73], [1.392, 7.968, 20.002], [3.033, 2.936, 18.447], [4.752, 3.808, 24.404], [1.295, 4.234, 19.071], [9.757, 8.203, 18.686], [10.01, 1.416, 22.4], [3.004, 7.912, 23.983], [10.232, 2.497, 15.468], [8.459, 2.73, 17.29], [8.091, 5.156, 16.71], [4.786, 0.265, 20.661], [8.252, 3.809, 24.406], [8.247, 8.04, 20.7], [10.006, 9.386, 22.596], [8.428, 2.794, 20.152], [1.198, 5.534, 20.767], [6.503, 4.134, 22.591], [2.98, 6.827, 20.377], [3.804, 1.931, 15.786], [4.755, 6.615, 24.35], [3.002, 6.663, 22.396], [10.014, 6.666, 22.397], [2.975, -0.177, 18.731], [8.252, 5.248, 22.879], [1.239, 0.234, 20.663], [3.001, 4.136, 22.595], [8.254, -0.002, 22.883], [4.756, 9.057, 24.408], [8.252, 9.058, 24.409], [1.256, 9.062, 24.413], [4.736, 4.242, 19.11], [1.399, 2.808, 20.588], [10.175, 9.038, 15.117], [2.036, 6.373, 15.987], [9.961, 1.372, 16.96], [4.816, 5.526, 20.793], [6.358, 1.367, 16.41], [3.122, -0.421, 15.778], [3.027, 5.495, 18.939], [9.985, 5.235, 18.878], [8.666, 0.146, 16.39], [1.647, 9.481, 13.913], [0.228, 2.531, 18.439], [1.366, 7.92, 17.036], [3.649, 7.141, 15.95], [6.006, 6.686, 16.133], [8.682, 3.771, 15.519], [4.765, 4.387, 16.968], [2.845, 4.737, 14.998], [1.558, 4.753, 17.047], [3.231, 3.553, 16.387], [4.562, 7.965, 19.982], [7.252, 3.02, 14.808]]}, "run_times": ["melt and quench of 2 cells with the learned potential PET-MAD, 64 runs (166 atoms): 3,141 to 6,192 s each on 4 vCPUs (AMD EPYC).", "r²SCAN relaxation, 128 runs (166 atoms): 117 to 1,399 s each on 16 vCPUs (AMD EPYC, Intel Xeon).", "HSE06 single point, 4 runs (166 atoms): 472 to 750 s each on 16 vCPUs (AMD EPYC, Intel Xeon)."]}